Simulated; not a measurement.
{"formula": "ScRh3Si7", "space_group": "R-3c", "property": "electric field gradients and quadrupole couplings", "method": {"name": "r²SCAN", "program": "dft", "known_error": "In our tests on 74 crystals, 83 quadrupole couplings of various elements lay typically 10% from the measured ones, and within 25% four times in five, though small ones can be far off."}, "notes": ["The gradients are for atoms at rest. Vzz is the tensor's principal value of largest size. A coupling is the size of eQVzz/h, for the isotope's tabulated quadrupole moment Q (Stone, IAEA, INDC(NDS)-0833, 2021). A site's number counts its element's sites in the structure's order."], "caution": "Some of these results are doubtful; see the notes after them.", "values": {"sites": {"Sc": {"Vzz_1e21_V_per_m2": 1.18, "asymmetry": 0.0, "Vzz_axis": "along c", "isotope": "45Sc", "quadrupole_coupling_size_MHz": 6.3, "highest_NQR_line_MHz": 1.35}, "Rh": {"Vzz_1e21_V_per_m2": -5.39, "asymmetry": 0.34}, "Si1": {"Vzz_1e21_V_per_m2": 3.93, "asymmetry": 0.0}, "Si2": {"Vzz_1e21_V_per_m2": 3.96, "asymmetry": 0.43}}}, "structure": {"cell": {"a": 7.528, "c": 19.627}, "sites": [["Sc", "6b", 0, 0, 0], ["Rh", "18e", 0.3227, 0, 0.25], ["Si", "6a", 0, 0, 0.25], ["Si", "36f", 0.0115, 0.2016, 0.1366]], "relaxed_in": "r²SCAN", "starting_structure": "a measured one from the Crystallography Open Database"}, "ground_state": {"method": "r²SCAN", "program": "dft", "energy_above_hull_meV_per_atom": 2, "magnetic_order": "none"}, "notes_on_the_results": {"notes": ["At Rh, Si1 and Si2, a coarser mesh of k-points may change the gradient by up to a quarter, or by 0.04 × 10²¹ V/m² where it is small."]}, "run_times": {"this_property": ["r²SCAN single point with electric field gradients, 2 runs (22 atoms): 8 s (7×7×7 k-mesh) and 13 s (9×9×9 k-mesh) on 16 vCPUs (AMD EPYC)."]}}